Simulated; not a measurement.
{"formula": "Pb3Bi2S6", "space_group": "Cmcm", "property": "stiffness", "units": {"bulk modulus": "GPa", "isotropic shear modulus": "GPa", "isotropic Young's modulus": "GPa", "elastic constant C₁₁": "GPa", "elastic constant C₁₂": "GPa", "elastic constant C₁₃": "GPa", "elastic constant C₃₃": "GPa", "elastic constant C₄₄": "GPa", "elastic constant C₆₆": "GPa"}, "notes": ["The real crystal has Pb and Bi mixed almost equally on two sites. This is an ordered model of it, with Bi on the one that it seems to prefer.", "A method without structure_from relaxed the crystal itself. Its time sums all of its runs on this crystal, with any search of magnetic orders. A method with structure_from starts from that ground state, whose runs its time leaves out, and so does one with relaxed_again_from, which then relaxes the crystal by its own method. Runs on elements and free atoms, which many crystals share, are mostly left out too. Machines differ, so like runs' times can differ severalfold. K-points are counted before symmetry."], "calculated": {"the local density approximation": [{"method": "LDA", "program": "our DFT code", "structure_from": "LDA", "calculation": "small strains", "qualified_as": {"elastic constant C₁₁": "from a calculation that gave no moduli", "elastic constant C₁₂": "from a calculation that gave no moduli", "elastic constant C₁₃": "from a calculation that gave no moduli", "elastic constant C₃₃": "from a calculation that gave no moduli", "elastic constant C₄₄": "from a calculation that gave no moduli", "elastic constant C₆₆": "from a calculation that gave no moduli"}, "caution": "Some of these results are doubtful; see the notes after them.", "values": {"elastic constant C₁₁": 106, "elastic constant C₁₂": 48.9, "elastic constant C₁₃": 38.9, "elastic constant C₃₃": 102, "elastic constant C₄₄": -0.8, "elastic constant C₆₆": 43.8}, "details": {"elastic constant C₁₁": "with a, b and c as the axes of 4.03, 13.22 and 20.35 Å", "elastic constant C₁₂": "with a, b and c as the axes of 4.03, 13.22 and 20.35 Å", "elastic constant C₁₃": "with a, b and c as the axes of 4.03, 13.22 and 20.35 Å", "elastic constant C₃₃": "with a, b and c as the axes of 4.03, 13.22 and 20.35 Å", "elastic constant C₄₄": "with a, b and c as the axes of 4.03, 13.22 and 20.35 Å", "elastic constant C₆₆": "with a, b and c as the axes of 4.03, 13.22 and 20.35 Å"}, "vCPU_hours": 1.9, "longest_run": "Our DFT code, LDA relaxation in a fixed cell for the elastic constants (22 atoms, 120 k-points, 7 steps): 86 s on 16 vCPUs (Intel Xeon)", "notes_on_the_results": {"notes": ["The crystal is mechanically unstable, and has no moduli: the strain ε₄ lowers its energy. That strain's stiffness is so near zero that a small error could reverse this."]}}], "GGAs": [{"method": "PBEsol", "program": "our DFT code", "structure_from": "PBEsol", "calculation": "small strains", "qualified_as": {"elastic constant C₁₁": "from a calculation that gave no moduli", "elastic constant C₁₂": "from a calculation that gave no moduli", "elastic constant C₁₃": "from a calculation that gave no moduli", "elastic constant C₃₃": "from a calculation that gave no moduli", "elastic constant C₄₄": "from a calculation that gave no moduli", "elastic constant C₆₆": "from a calculation that gave no moduli"}, "values": {"elastic constant C₁₁": 99.4, "elastic constant C₁₂": 44.5, "elastic constant C₁₃": 35.0, "elastic constant C₃₃": 94.4, "elastic constant C₄₄": -3.9, "elastic constant C₆₆": 40.6}, "details": {"elastic constant C₁₁": "with a, b and c as the axes of 4.06, 13.35 and 20.54 Å", "elastic constant C₁₂": "with a, b and c as the axes of 4.06, 13.35 and 20.54 Å", "elastic constant C₁₃": "with a, b and c as the axes of 4.06, 13.35 and 20.54 Å", "elastic constant C₃₃": "with a, b and c as the axes of 4.06, 13.35 and 20.54 Å", "elastic constant C₄₄": "with a, b and c as the axes of 4.06, 13.35 and 20.54 Å", "elastic constant C₆₆": "with a, b and c as the axes of 4.06, 13.35 and 20.54 Å"}, "vCPU_hours": 1.5, "longest_run": "Our DFT code, PBEsol relaxation in a fixed cell for the elastic constants (22 atoms, 90 k-points, 7 steps): 86 s on 16 vCPUs (Intel Xeon)", "notes_on_the_results": {"notes": ["The crystal is mechanically unstable, and has no moduli: the strain ε₄ lowers its energy."]}}], "GGAs with dispersion forces": [{"method": "BEEF-vdW", "program": "VASP 6.6.1", "structure_from": "BEEF-vdW", "calculation": "small strains", "qualified_as": {"elastic constant C₁₁": "from a calculation that gave no moduli", "elastic constant C₁₂": "from a calculation that gave no moduli", "elastic constant C₁₃": "from a calculation that gave no moduli", "elastic constant C₃₃": "from a calculation that gave no moduli", "elastic constant C₄₄": "from a calculation that gave no moduli", "elastic constant C₆₆": "from a calculation that gave no moduli"}, "caution": "Some of these results are doubtful; see the notes after them.", "values": {"elastic constant C₁₁": 81.6, "elastic constant C₁₂": 29.5, "elastic constant C₁₃": 23.5, "elastic constant C₃₃": 78.1, "elastic constant C₄₄": -1.7, "elastic constant C₆₆": 25.9}, "details": {"elastic constant C₁₁": "with a, b and c as the axes of 4.16, 13.74 and 21.04 Å", "elastic constant C₁₂": "with a, b and c as the axes of 4.16, 13.74 and 21.04 Å", "elastic constant C₁₃": "with a, b and c as the axes of 4.16, 13.74 and 21.04 Å", "elastic constant C₃₃": "with a, b and c as the axes of 4.16, 13.74 and 21.04 Å", "elastic constant C₄₄": "with a, b and c as the axes of 4.16, 13.74 and 21.04 Å", "elastic constant C₆₆": "with a, b and c as the axes of 4.16, 13.74 and 21.04 Å"}, "notes_on_the_results": {"notes": ["The crystal is mechanically unstable, and has no moduli: the strain ε₄ lowers its energy. That strain's stiffness is so near zero that a small error could reverse this."]}}, {"method": "revPBE+D3", "program": "our DFT code", "structure_from": "revPBE+D3", "calculation": "small strains", "values": {"bulk modulus": 54.7, "isotropic shear modulus": 22.7, "isotropic Young's modulus": 59.9, "isotropic Poisson's ratio": 0.317, "elastic constant C₁₁": 95.6, "elastic constant C₁₂": 42.2, "elastic constant C₁₃": 32.8, "elastic constant C₃₃": 98.0, "elastic constant C₄₄": 11.9, "elastic constant C₆₆": 41.9}, "details": {"elastic constant C₁₁": "with a, b and c as the axes of 4.06, 13.29 and 20.55 Å", "elastic constant C₁₂": "with a, b and c as the axes of 4.06, 13.29 and 20.55 Å", "elastic constant C₁₃": "with a, b and c as the axes of 4.06, 13.29 and 20.55 Å", "elastic constant C₃₃": "with a, b and c as the axes of 4.06, 13.29 and 20.55 Å", "elastic constant C₄₄": "with a, b and c as the axes of 4.06, 13.29 and 20.55 Å", "elastic constant C₆₆": "with a, b and c as the axes of 4.06, 13.29 and 20.55 Å"}, "vCPU_hours": 1.9, "longest_run": "Our DFT code, revPBE+D3 relaxation in a fixed cell for the elastic constants (22 atoms, 120 k-points, 5 steps): 2.2 min on 16 vCPUs (Intel Xeon)"}, {"method": "rVV10", "program": "VASP 6.6.1", "structure_from": "rVV10", "calculation": "small strains", "qualified_as": {"elastic constant C₁₁": "from a calculation that gave no moduli", "elastic constant C₁₂": "from a calculation that gave no moduli", "elastic constant C₁₃": "from a calculation that gave no moduli", "elastic constant C₃₃": "from a calculation that gave no moduli", "elastic constant C₄₄": "from a calculation that gave no moduli", "elastic constant C₆₆": "from a calculation that gave no moduli"}, "values": {"elastic constant C₁₁": 93.2, "elastic constant C₁₂": 41.9, "elastic constant C₁₃": 33.2, "elastic constant C₃₃": 84.9, "elastic constant C₄₄": -0.1, "elastic constant C₆₆": 36.1}, "details": {"elastic constant C₁₁": "with a, b and c as the axes of 4.14, 13.68 and 20.94 Å", "elastic constant C₁₂": "with a, b and c as the axes of 4.14, 13.68 and 20.94 Å", "elastic constant C₁₃": "with a, b and c as the axes of 4.14, 13.68 and 20.94 Å", "elastic constant C₃₃": "with a, b and c as the axes of 4.14, 13.68 and 20.94 Å", "elastic constant C₄₄": "with a, b and c as the axes of 4.14, 13.68 and 20.94 Å", "elastic constant C₆₆": "with a, b and c as the axes of 4.14, 13.68 and 20.94 Å"}}, {"method": "vdW-DF-cx", "program": "VASP 6.6.1", "structure_from": "vdW-DF-cx", "calculation": "small strains", "values": {"bulk modulus": 55.9, "isotropic shear modulus": 20.3, "isotropic Young's modulus": 54.4, "isotropic Poisson's ratio": 0.338, "elastic constant C₁₁": 97.3, "elastic constant C₁₂": 43.8, "elastic constant C₁₃": 34.1, "elastic constant C₃₃": 96.7, "elastic constant C₄₄": 7.3, "elastic constant C₆₆": 41.3}, "details": {"elastic constant C₁₁": "with a, b and c as the axes of 4.08, 13.36 and 20.61 Å", "elastic constant C₁₂": "with a, b and c as the axes of 4.08, 13.36 and 20.61 Å", "elastic constant C₁₃": "with a, b and c as the axes of 4.08, 13.36 and 20.61 Å", "elastic constant C₃₃": "with a, b and c as the axes of 4.08, 13.36 and 20.61 Å", "elastic constant C₄₄": "with a, b and c as the axes of 4.08, 13.36 and 20.61 Å", "elastic constant C₆₆": "with a, b and c as the axes of 4.08, 13.36 and 20.61 Å"}}], "meta-GGAs": [{"method": "OFR2", "program": "VASP 6.6.1", "structure_from": "OFR2", "calculation": "small strains", "values": {"bulk modulus": 53.9, "isotropic shear modulus": 15.2, "isotropic Young's modulus": 41.6, "isotropic Poisson's ratio": 0.371, "elastic constant C₁₁": 96.1, "elastic constant C₁₂": 41.2, "elastic constant C₁₃": 31.9, "elastic constant C₃₃": 93.4, "elastic constant C₄₄": 2.2, "elastic constant C₆₆": 38.9}, "details": {"elastic constant C₁₁": "with a, b and c as the axes of 4.07, 13.37 and 20.61 Å", "elastic constant C₁₂": "with a, b and c as the axes of 4.07, 13.37 and 20.61 Å", "elastic constant C₁₃": "with a, b and c as the axes of 4.07, 13.37 and 20.61 Å", "elastic constant C₃₃": "with a, b and c as the axes of 4.07, 13.37 and 20.61 Å", "elastic constant C₄₄": "with a, b and c as the axes of 4.07, 13.37 and 20.61 Å", "elastic constant C₆₆": "with a, b and c as the axes of 4.07, 13.37 and 20.61 Å"}}, {"method": "revTPSS", "program": "VASP 6.6.1", "structure_from": "revTPSS", "calculation": "small strains", "values": {"bulk modulus": 51.7, "isotropic shear modulus": 21.2, "isotropic Young's modulus": 55.9, "isotropic Poisson's ratio": 0.32, "elastic constant C₁₁": 90.6, "elastic constant C₁₂": 40.1, "elastic constant C₁₃": 31.5, "elastic constant C₃₃": 91.6, "elastic constant C₄₄": 10.8, "elastic constant C₆₆": 38.8}, "details": {"elastic constant C₁₁": "with a, b and c as the axes of 4.10, 13.40 and 20.79 Å", "elastic constant C₁₂": "with a, b and c as the axes of 4.10, 13.40 and 20.79 Å", "elastic constant C₁₃": "with a, b and c as the axes of 4.10, 13.40 and 20.79 Å", "elastic constant C₃₃": "with a, b and c as the axes of 4.10, 13.40 and 20.79 Å", "elastic constant C₄₄": "with a, b and c as the axes of 4.10, 13.40 and 20.79 Å", "elastic constant C₆₆": "with a, b and c as the axes of 4.10, 13.40 and 20.79 Å"}}], "the RPA": [{"method": "RPA", "program": "VASP 6.6.1; our DFT code", "structure_from": "r²SCAN+rVV10", "calculation": "the RPA on the bulk modulus", "uncertainty_of_the_calculation": {"bulk modulus": 3.7}, "values": {"bulk modulus": 52.5}}]}, "without_a_value": [{"methods": ["small strains, on SCAN in VASP", "small strains, on LAK in VASP"], "why": "It ran, and gave no value of this that we count. Its report says: Stiffness: a strain of about 1% moves atoms by up to 0.18 Å, too far for the stresses to be taken as linear in it, so there are no reliable elastic constants."}, {"methods": ["AFQMC on the volume"], "why": "Our set-up doesn't run it: Its cell has over 168 electrons to be walked, which is too many for the memory that a run is given here."}, {"methods": ["small strains, on RPBE in our DFT code"], "why": "It ran, and gave no value of this that we count. Its report says: Stiffness: a strain of about 1% moves atoms by up to 0.34 Å, too far for the stresses to be taken as linear in it, so there are no reliable elastic constants."}, {"methods": ["small strains, on revPBE in our DFT code"], "why": "It ran, and gave no value of this that we count. Its report says: Stiffness: a strain of about 1% moves atoms by up to 0.30 Å, too far for the stresses to be taken as linear in it, so there are no reliable elastic constants."}, {"methods": ["small strains, on BLYP in our DFT code"], "why": "It ran, and gave no value of this that we count. Its report says: Stiffness: a strain of about 1% moves atoms by up to 0.51 Å, too far for the stresses to be taken as linear in it, so there are no reliable elastic constants."}, {"methods": ["small strains, on r²SCAN+D4 in our DFT code"], "why": "It ran, and gave no value of this that we count. Its report says: Stiffness: no reliable result. By the program dftd4, D4's coefficients change steeply with the strain, as they do at a step in that term, so the stresses give no reliable elastic constants."}, {"methods": ["small strains, on AM05 in VASP", "small strains in HSE06, on HSE06+D3 in our DFT code"], "why": "It ran, and gave no value of this that we count. Its report says: Stiffness: a strain of about 1% moves atoms by up to 0.19 Å, too far for the stresses to be taken as linear in it, so there are no reliable elastic constants."}, {"methods": ["small strains, on vdW-DF2 in VASP"], "why": "It ran, and gave no value of this that we count. Its report says: Stiffness: a strain of about 1% moves atoms by up to 0.36 Å, too far for the stresses to be taken as linear in it, so there are no reliable elastic constants."}, {"methods": ["small strains, on PBE in our DFT code"], "why": "It ran, and gave no value of this that we count. Its report says: Stiffness: a strain of about 1% moves atoms by up to 0.23 Å, too far for the stresses to be taken as linear in it, so there are no reliable elastic constants."}, {"methods": ["small strains in HSE06, on HSE06 in our DFT code", "small strains in a hybrid, on PBE0 in our DFT code"], "why": "It ran, and gave no value of this that we count. Its report says: Stiffness: a strain of about 1% moves atoms by up to 0.47 Å, too far for the stresses to be taken as linear in it, so there are no reliable elastic constants."}, {"methods": ["small strains in a hybrid, on HSEsol in our DFT code"], "why": "It ran, and gave no value of this that we count. Its report says: Stiffness: a strain of about 1% moves atoms by up to 0.28 Å, too far for the stresses to be taken as linear in it, so there are no reliable elastic constants."}, {"methods": ["small strains in a hybrid, on B3LYP in our DFT code"], "why": "It ran, and gave no value of this that we count. Its report says: There are no elastic constants in B3LYP. A strained cell's energy doesn't fit a stress that is linear in the strain, as happens near an instability. That was in r²SCAN at B3LYP's lattice, where the cells are first relaxed, so none was run in B3LYP."}, {"methods": ["small strains in a hybrid, on r²SCANh in our DFT code"], "why": "It ran, and gave no value of this that we count. Its report says: Stiffness: a strain of about 1% moves atoms by up to 0.44 Å, too far for the stresses to be taken as linear in it, so there are no reliable elastic constants."}, {"methods": ["small strains in a hybrid, on r²SCAN0 in our DFT code"], "why": "It ran, and gave no value of this that we count. Its report says: Stiffness: a strain of about 1% moves atoms by up to 0.46 Å, too far for the stresses to be taken as linear in it, so there are no reliable elastic constants."}, {"methods": ["quasi-harmonic phonons (functional: r2SCAN)", "quasi-harmonic phonons (functional: PBEsol)"], "why": "It ran, and gave no value of this that we count."}, {"methods": ["quasi-harmonic phonons in a learned potential (potential: PET-MAD)"], "why": "It ran, and gave no value of this that we count. Its report says: Thermal expansion, quasi-harmonic to first order, in the learned potential PET-MAD, which learned r²SCAN: not settled, since on a structure that the potential relaxed and DFT didn't, the crystal's phonons, averaged over its pulls and pushes, have an imaginary mode of 24i cm⁻¹ at q = (0.28, 0.81, 0.12), which has 88% of its kinetic energy on Pb. It may be unstable, or turn so under a slight strain, but a potential can also invent such a mode."}, {"methods": ["quasi-harmonic phonons in a learned potential (potential: PET-OMAD)"], "why": "It ran, and gave no value of this that we count. Its report says: Thermal expansion, quasi-harmonic to first order, in the learned potential PET-OMAD, which learned PBEsol: not settled, since on a structure that the potential relaxed and DFT didn't, the crystal's phonons, averaged over its pulls and pushes, have an imaginary mode of 31i cm⁻¹ at q = (0.03, 0.94, 0.12), which has 59% of its kinetic energy on Pb. It may be unstable, or turn so under a slight strain, but a potential can also invent such a mode."}, {"methods": ["quasi-harmonic phonons in a learned potential (potential: PET-OMat)"], "why": "It ran, and gave no value of this that we count. Its report says: Thermal expansion, quasi-harmonic to first order, in the learned potential PET-OMat, which learned PBE: not settled, since on a structure that the potential relaxed and DFT didn't, the crystal's phonons, averaged over its pulls and pushes, have an imaginary mode of 39i cm⁻¹ at q = (0.03, 0.94, 0.12), which has 66% of its kinetic energy on Pb. It may be unstable, or turn so under a slight strain, but a potential can also invent such a mode."}], "notes_on_the_results": {"notes": ["The starting structure is a guess, made by exchanging Pb and Bi on two sites of an entry of the Crystallography Open Database, with 22 atoms in the primitive cell."]}}